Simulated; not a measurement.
{"material": "amorphous Al₀.₅Zr₀.₅O₁.₂₇N₀.₃₂ on monolayer MoTe₂", "family": "amorphous insulators on monolayer channels", "design": {"channel": "MoTe2", "host": "Al", "guest": "Zr", "share": 0.5, "nitrogen": 0.2}, "what": "one periodic stack of amorphous Al₀.₅Zr₀.₅O₁.₂₇N₀.₃₂ and monolayer MoTe₂, with two interfaces", "formula": "Al30Mo12Zr30H8N20O79Te24", "method": "A stack is periodic, with one perfect trigonal prismatic sheet of 12 formula units between the two faces of a film of the insulator. The film was melted and quenched alone by the learned potential PET-MAD, with every mass set to 25 u, and four hydrogens on each face, which extra anions balance (two H₂O in an oxide). Restraints kept it within 21 Å, the anions apart, and each hydrogen on an anion near its face. That potential, with D3's dispersion, laid the sheet on the film and set the stack's height. Then r²SCAN+rVV10 relaxed its atoms for up to about eight steps at Γ, and r²SCAN at one other k-point lined up the sheet and the film's middle by the potentials at their atoms. The insulator's edges are medians over 6 cells of the glass alone, which PET-MAD quenched and r²SCAN relaxed. They are from PBE0 with 1/ε∞ of exact exchange, in one snapshot of PET-MAD's zero-point and 300 K vibrations. The sheet is cut from the 2H crystal, as r²SCAN+rVV10 relaxes that. Its edges are the free sheet's in HSE06, each moved as spin–orbit coupling moves r²SCAN's. The code is our DFT code, but for the crystal, the spin–orbit shifts and the glass's ε∞, which are VASP's.", "check_against_measurements": {"summary": "This method failed its check, against 20 barriers for holes by photoemission on MoS₂ and WS₂ of one or more layers. A change of insulator was 1.31 eV off (root mean square), where 0.5 was allowed and predicting no change gives 1.28. The values were 1.0 eV off, and the worst, one each of TiO₂ and ZnO, 2.5 eV. Three changes of channel on silica were 0.95 eV off, against 0.57. Six conduction edges by internal photoemission were from 0.4 eV too low to 1.4 eV too high. These figures are from before hydrogen was tethered to the anions in the melt. The channel's gap, which the barrier for electrons subtracts, is unchecked, as are the density, the permittivity and the bonds.", "properties": {}}, "caveats": ["The barriers rest on the dipoles of the film's faces, which the potential and the assumed amount of hydrogen set, and the standard errors leave that out. The potential feels no long-range field, and nothing keeps a film unpolarised. So a stack's barriers are for the film's middle, between faces whose own can differ by 2 eV. An insulator that is grown on a sheet may meet it quite differently, and its screening of the sheet's gap isn't included.", "A stack has a gap if r²SCAN gives it over 0.3 eV at its one k-point. The others are averaged in, and the mean is unsound if they are the majority.", "By our own rule, a cell is partly crystallised if its cations' strongest Bragg peak is over half a perfect crystal's. Glassy ones have 0.15 to 0.4 of it, and some lie between.", "The hybrid's gaps of these glasses can miss those of real films by about 2 eV either way. Silica's is 9.9 eV against a measured 8.9 (Afanas'ev and Stesmans, 2000).", "The quick quench leaves defects in some films, such as molecules of water, or silicon with under four anions."], "this_stack": {"electron_barrier_ev": 1.45, "hole_barrier_ev": 2.095, "r2scan_gap_at_one_k_point_ev": 1.527}, "mean_of_all_stacks": {"electron_barrier_ev": 1.248, "hole_barrier_ev": 2.3, "percent_with_a_gap": 93.75}, "partly_crystallised": false, "strongest_bragg_peak_of_the_cations": 0.151, "closest_pair_across_without_hydrogen": {"atoms": "Te–O", "angstrom": 3.14}, "hydrogens_on_no_anion": 0, "oxygens_with_two_or_more_hydrogens": 0, "quench_ps": 14.4, "structure_from_learned_potential": {"lattice_angstrom": [[12.271, 0.0, 0.0], [-6.135, 10.627, 0.0], [0.0, 0.0, 25.468]], "sites_fractional": [["Mo", 0.1953, 0.676, 0.0794], ["Te", 0.86, 0.3424, 0.0074], ["Te", 0.8599, 0.3421, 0.1486], ["Mo", 0.3598, 0.0088, 0.0779], ["Te", 0.0295, 0.6738, 0.0096], ["Te", 0.0266, 0.6776, 0.1486], ["Mo", 0.1927, 0.1759, 0.077], ["Te", 0.8615, 0.8425, 0.0042], ["Te", 0.8615, 0.8455, 0.1431], ["Mo", 0.3604, 0.5091, 0.0773], ["Te", 0.0279, 0.1788, 0.0059], ["Te", 0.0242, 0.1737, 0.147], ["Mo", 0.527, 0.8425, 0.0771], ["Te", 0.1934, 0.5099, 0.0077], ["Te", 0.1942, 0.5083, 0.149], ["Mo", 0.5267, 0.3431, 0.0772], ["Te", 0.1951, 0.0112, 0.0065], ["Te", 0.1923, 0.0087, 0.1476], ["Mo", 0.6939, 0.6754, 0.0749], ["Te", 0.3601, 0.3426, 0.0068], ["Te", 0.3586, 0.3419, 0.1478], ["Mo", 0.8598, 0.0108, 0.0745], ["Te", 0.5257, 0.6753, 0.0061], ["Te", 0.5293, 0.6757, 0.1469], ["Mo", 0.6933, 0.1757, 0.0777], ["Te", 0.3587, 0.841, 0.0075], ["Te", 0.3623, 0.8432, 0.1491], ["Mo", 0.8595, 0.5087, 0.0783], ["Te", 0.5263, 0.1753, 0.0072], ["Te", 0.5266, 0.1764, 0.1479], ["Mo", 0.0287, 0.8437, 0.0761], ["Te", 0.6944, 0.5073, 0.0057], ["Te", 0.6926, 0.511, 0.1477], ["Mo", 0.0268, 0.3431, 0.0779], ["Te", 0.691, 0.0094, 0.0058], ["Te", 0.6944, 0.0084, 0.1472], ["Zr", 0.5972, 0.1202, 0.5634], ["Zr", 0.6304, 0.6701, 0.2971], ["O", 0.8491, 0.4174, 0.6689], ["O", 0.4575, 0.2717, 0.3212], ["Al", 0.4815, 0.4455, 0.4647], ["O", 0.0317, 0.9754, 0.5833], ["O", 0.3417, 0.4644, 0.4408], ["N", 0.7345, 0.3554, 0.3951], ["O", 0.0585, 0.2861, 0.3839], ["O", 0.2093, 0.5575, 0.7529], ["Zr", 0.4247, 0.2179, 0.6791], ["O", 0.8234, 0.7959, 0.622], ["O", 0.1172, 0.5317, 0.4111], ["Al", 0.2552, 0.3905, 0.5427], ["Zr", 0.5707, 0.2031, 0.354], ["O", 0.4653, 0.1582, 0.5303], ["N", 0.5901, 0.4304, 0.7008], ["Al", 0.1863, 0.2525, 0.6466], ["O", 0.5067, 0.6546, 0.6637], ["O", 0.1257, 0.2168, 0.4603], ["O", 0.7062, 0.87, 0.8373], ["O", 0.1912, 0.8747, 0.6444], ["Zr", 0.9242, 0.185, 0.5937], ["Zr", 0.8185, 0.8209, 0.4353], ["N", 0.7365, 0.7956, 0.3574], ["Al", 0.3578, 0.9192, 0.6519], ["N", 0.4928, 0.175, 0.4231], ["O", 0.2741, 0.1482, 0.6197], ["O", 0.5772, 0.0737, 0.8032], ["O", 0.5522, 0.6105, 0.4788], ["O", 0.572, 0.0009, 0.4964], ["O", 0.2255, 0.083, 0.7169], ["Al", 0.7917, 0.6294, 0.6044], ["O", 0.1217, 0.3322, 0.2613], ["Al", 0.9642, 0.1791, 0.4468], ["Al", 0.1479, 0.7099, 0.6483], ["Al", 0.6123, 0.6927, 0.539], ["O", 0.7148, 0.5632, 0.31], ["Zr", 0.6278, 0.9386, 0.7934], ["O", 0.0418, 0.6078, 0.6044], ["O", 0.0343, 0.1127, 0.6635], ["O", 0.232, 0.6117, 0.3099], ["Zr", 0.9606, 0.1953, 0.725], ["Zr", 0.1213, 0.8589, 0.424], ["Zr", 0.458, 0.6617, 0.424], ["Al", 0.4498, 0.413, 0.3442], ["Zr", 0.5037, 0.4072, 0.7763], ["Zr", 0.2069, 0.1222, 0.7926], ["N", 0.7983, 0.3596, 0.8586], ["O", 0.5464, 0.4528, 0.4001], ["O", 0.9515, 0.663, 0.8929], ["O", 0.7363, 0.0679, 0.5716], ["O", 0.0897, 0.7325, 0.4805], ["O", 0.9012, 0.7065, 0.5518], ["O", 0.08, 0.6587, 0.7115], ["O", 0.497, 0.7889, 0.7485], ["Al", 0.211, 0.3352, 0.4127], ["N", 0.7646, 0.829, 0.5169], ["O", 0.0812, 0.7787, 0.8028], ["Al", 0.7471, 0.2526, 0.6743], ["Al", 0.1326, 0.6328, 0.3545], ["O", 0.6006, 0.0489, 0.36], ["O", 0.4543, 0.7961, 0.3631], ["O", 0.4483, 0.5831, 0.3504], ["O", 0.0265, 0.8425, 0.2727], ["O", 0.6162, 0.2004, 0.6337], ["Zr", 0.7248, 0.9712, 0.5017], ["O", 0.095, 0.0871, 0.3164], ["O", 0.7754, 0.4769, 0.5818], ["Al", 0.3663, 0.0879, 0.4698], ["N", 0.8797, 0.5452, 0.7662], ["Zr", 0.2757, 0.1292, 0.3423], ["O", 0.451, 0.542, 0.7588], ["O", 0.5194, 0.7346, 0.2685], ["N", 0.8044, 0.0735, 0.7727], ["Zr", 0.9247, 0.3848, 0.3821], ["Al", 0.9903, 0.7161, 0.7456], ["Al", 0.3241, 0.7238, 0.7402], ["O", 0.4551, 0.2229, 0.7601], ["O", 0.7942, 0.785, 0.2537], ["O", 0.9056, 0.2829, 0.454], ["N", 0.5157, 0.7703, 0.5526], ["Al", 0.4483, 0.0753, 0.7707], ["O", 0.8487, 0.0253, 0.3082], ["O", 0.1395, 0.2502, 0.5773], ["Al", 0.0324, 0.5111, 0.7454], ["N", 0.8361, 0.0218, 0.4246], ["Zr", 0.8701, 0.9012, 0.797], ["O", 0.3137, 0.0283, 0.8118], ["O", 0.9948, 0.9162, 0.4809], ["O", 0.9262, 0.1105, 0.5174], ["Zr", 0.0902, 0.0823, 0.5172], ["O", 0.3215, 0.3184, 0.8049], ["Zr", 0.1483, 0.5864, 0.488], ["Al", 0.5515, 0.689, 0.7296], ["O", 0.3301, 0.9286, 0.4612], ["N", 0.2024, 0.802, 0.3703], ["O", 0.1104, 0.2138, 0.7673], ["Zr", 0.7892, 0.5427, 0.3739], ["O", 0.6983, 0.2798, 0.7363], ["O", 0.4934, 0.3256, 0.6023], ["N", 0.3163, 0.7533, 0.6679], ["O", 0.129, 0.3469, 0.6812], ["O", 0.4235, 0.0373, 0.7011], ["O", 0.236, 0.0519, 0.4133], ["O", 0.1761, 0.8608, 0.8886], ["O", 0.4341, 0.9547, 0.5894], ["O", 0.6286, 0.4736, 0.8316], ["Al", 0.7626, 0.4709, 0.7095], ["N", 0.9196, 0.3355, 0.5749], ["O", 0.94, 0.5032, 0.4942], ["Zr", 0.3831, 0.6715, 0.6086], ["Zr", 0.0035, 0.2067, 0.3115], ["N", 0.6257, 0.5752, 0.5818], ["O", 0.8358, 0.654, 0.4444], ["O", 0.3657, 0.3438, 0.5196], ["N", 0.9548, 0.556, 0.3527], ["Al", 0.3669, 0.2138, 0.559], ["Al", 0.869, 0.342, 0.5091], ["Al", 0.3931, 0.6759, 0.312], ["Al", 0.8944, 0.8457, 0.5579], ["Zr", 0.0968, 0.9764, 0.6622], ["Al", 0.8203, 0.7651, 0.6886], ["N", 0.9714, 0.853, 0.7215], ["N", 0.9573, 0.3434, 0.7598], ["Al", 0.622, 0.4296, 0.5599], ["Zr", 0.4087, 0.8441, 0.5182], ["O", 0.4807, 0.4756, 0.2772], ["O", 0.337, 0.7085, 0.4579], ["O", 0.7049, 0.2669, 0.5086], ["N", 0.0473, 0.9854, 0.8324], ["Zr", 0.6996, 0.9514, 0.3667], ["Zr", 0.3908, 0.9183, 0.3829], ["Zr", 0.7815, 0.2454, 0.7958], ["Al", 0.9282, 0.6408, 0.4962], ["Zr", 0.8101, 0.5321, 0.8395], ["N", 0.8419, 0.7393, 0.8347], ["O", 0.7159, 0.7726, 0.7335], ["O", 0.6195, 0.8357, 0.4378], ["Zr", 0.4941, 0.4865, 0.6457], ["O", 0.5979, 0.4068, 0.4924], ["O", 0.2896, 0.3005, 0.3632], ["Al", 0.2372, 0.8667, 0.8227], ["O", 0.3303, 0.823, 0.7908], ["Zr", 0.2478, 0.3985, 0.7456], ["Al", 0.9085, 0.465, 0.6051], ["Al", 0.0135, 0.8207, 0.8573], ["O", 0.2547, 0.0956, 0.513], ["O", 0.3836, 0.0404, 0.3304], ["O", 0.1693, 0.4498, 0.5124], ["Al", 0.6314, 0.3025, 0.4563], ["O", 0.8358, 0.1772, 0.6647], ["Zr", 0.9278, 0.9045, 0.3141], ["N", 0.3359, 0.3364, 0.6873], ["O", 0.2645, 0.6962, 0.5572], ["O", 0.8855, 0.2727, 0.3204], ["O", 0.3426, 0.4908, 0.5959], ["O", 0.8156, 0.6196, 0.6739], ["O", 0.9743, 0.8572, 0.3827], ["H", 0.5097, 0.4285, 0.2571], ["H", 0.8374, 0.7401, 0.2438], ["H", 0.0712, 0.8062, 0.2897], ["H", 0.1535, 0.4214, 0.2674], ["H", 0.7694, 0.7237, 0.8591], ["H", 0.7888, 0.3281, 0.8963], ["H", 0.0121, 0.6468, 0.9099], ["H", 0.2214, 0.9317, 0.9116]]}, "structure_after_r2scan": {"lattice_angstrom": [[12.271, 0.0, 0.0], [-6.135, 10.627, 0.0], [0.0, 0.0, 25.468]], "sites_fractional": [["Mo", 0.2587, 0.6815, 0.0785], ["Te", 0.9233, 0.3485, 0.0074], ["Te", 0.9231, 0.3489, 0.149], ["Mo", 0.4233, 0.0154, 0.078], ["Te", 0.0917, 0.6794, 0.0085], ["Te", 0.0899, 0.6828, 0.1481], ["Mo", 0.2556, 0.1817, 0.0773], ["Te", 0.925, 0.8501, 0.0049], ["Te", 0.926, 0.8504, 0.1445], ["Mo", 0.422, 0.5146, 0.0774], ["Te", 0.0903, 0.1847, 0.0064], ["Te", 0.0875, 0.1801, 0.1477], ["Mo", 0.5905, 0.8495, 0.0776], ["Te", 0.2564, 0.5154, 0.007], ["Te", 0.2577, 0.5155, 0.1495], ["Mo", 0.5895, 0.3489, 0.0777], ["Te", 0.2595, 0.0181, 0.0072], ["Te", 0.2557, 0.015, 0.1483], ["Mo", 0.7574, 0.6816, 0.0755], ["Te", 0.4229, 0.3487, 0.0067], ["Te", 0.4217, 0.3475, 0.1478], ["Mo", 0.9222, 0.0162, 0.0757], ["Te", 0.5887, 0.682, 0.0063], ["Te", 0.5913, 0.6809, 0.1468], ["Mo", 0.757, 0.1816, 0.0779], ["Te", 0.4232, 0.8487, 0.0074], ["Te", 0.4246, 0.8493, 0.1491], ["Mo", 0.9212, 0.5139, 0.0779], ["Te", 0.5903, 0.1821, 0.0075], ["Te", 0.5901, 0.1824, 0.1486], ["Mo", 0.0924, 0.8499, 0.0761], ["Te", 0.7551, 0.5126, 0.0063], ["Te", 0.7558, 0.517, 0.1482], ["Mo", 0.0906, 0.3502, 0.0783], ["Te", 0.7547, 0.0158, 0.006], ["Te", 0.7575, 0.0148, 0.1484], ["Zr", 0.5852, 0.1192, 0.5635], ["Zr", 0.62, 0.6699, 0.2953], ["O", 0.8307, 0.4134, 0.669], ["O", 0.4455, 0.2692, 0.3202], ["Al", 0.4712, 0.4446, 0.464], ["O", 0.0193, 0.9779, 0.5843], ["O", 0.3295, 0.4635, 0.4411], ["N", 0.7223, 0.3538, 0.3953], ["O", 0.0467, 0.2842, 0.3835], ["O", 0.1951, 0.5565, 0.7548], ["Zr", 0.414, 0.2149, 0.6778], ["O", 0.8115, 0.7948, 0.6205], ["O", 0.104, 0.5301, 0.4109], ["Al", 0.245, 0.3889, 0.5405], ["Zr", 0.5586, 0.2002, 0.3529], ["O", 0.4549, 0.1568, 0.5282], ["N", 0.5744, 0.4265, 0.7007], ["Al", 0.1662, 0.2652, 0.6472], ["O", 0.4924, 0.653, 0.6624], ["O", 0.1134, 0.2168, 0.4605], ["O", 0.6918, 0.868, 0.8369], ["O", 0.1749, 0.8701, 0.6454], ["Zr", 0.9033, 0.1763, 0.5948], ["Zr", 0.8032, 0.8156, 0.4355], ["N", 0.7243, 0.7934, 0.3572], ["Al", 0.3429, 0.9182, 0.6519], ["N", 0.4811, 0.1715, 0.422], ["O", 0.2754, 0.1287, 0.6193], ["O", 0.5637, 0.0731, 0.8042], ["O", 0.5436, 0.6111, 0.4772], ["O", 0.5577, 0.9993, 0.4964], ["O", 0.2112, 0.0837, 0.7173], ["Al", 0.7788, 0.6294, 0.604], ["O", 0.1064, 0.3321, 0.2606], ["Al", 0.9517, 0.1775, 0.4465], ["Al", 0.1332, 0.7063, 0.6496], ["Al", 0.5989, 0.6915, 0.5385], ["O", 0.6998, 0.5598, 0.3097], ["Zr", 0.6126, 0.9366, 0.7939], ["O", 0.0283, 0.6017, 0.6061], ["O", 0.0201, 0.1201, 0.6623], ["O", 0.2183, 0.6082, 0.3102], ["Zr", 0.9446, 0.1953, 0.7261], ["Zr", 0.1091, 0.8576, 0.4245], ["Zr", 0.4448, 0.6607, 0.4238], ["Al", 0.4387, 0.4113, 0.3434], ["Zr", 0.4919, 0.4059, 0.7767], ["Zr", 0.194, 0.1224, 0.7927], ["N", 0.7823, 0.3605, 0.8598], ["O", 0.5342, 0.4498, 0.3995], ["O", 0.9358, 0.6663, 0.8963], ["O", 0.7186, 0.0599, 0.5723], ["O", 0.0757, 0.7291, 0.48], ["O", 0.8897, 0.7049, 0.5517], ["O", 0.0648, 0.6565, 0.7128], ["O", 0.4815, 0.7853, 0.7492], ["Al", 0.1994, 0.3337, 0.4124], ["N", 0.7515, 0.8285, 0.5168], ["O", 0.0637, 0.7746, 0.8041], ["Al", 0.7285, 0.2491, 0.675], ["Al", 0.1198, 0.631, 0.3545], ["O", 0.5863, 0.0444, 0.3591], ["O", 0.4383, 0.7918, 0.3624], ["O", 0.4369, 0.5814, 0.3508], ["O", 0.0213, 0.8442, 0.276], ["O", 0.5963, 0.1977, 0.6344], ["Zr", 0.7108, 0.9687, 0.5003], ["O", 0.0822, 0.0868, 0.3165], ["O", 0.7616, 0.4757, 0.5819], ["Al", 0.3534, 0.0869, 0.4684], ["N", 0.8638, 0.5428, 0.7667], ["Zr", 0.2629, 0.1271, 0.3407], ["O", 0.4385, 0.5396, 0.7565], ["O", 0.5054, 0.7294, 0.2677], ["N", 0.79, 0.0724, 0.7732], ["Zr", 0.9114, 0.3833, 0.3821], ["Al", 0.9747, 0.7154, 0.7462], ["Al", 0.3095, 0.7227, 0.741], ["O", 0.4393, 0.2213, 0.7607], ["O", 0.7857, 0.7897, 0.2529], ["O", 0.8948, 0.2824, 0.4539], ["N", 0.5002, 0.7669, 0.5521], ["Al", 0.4344, 0.075, 0.7715], ["O", 0.8365, 0.0238, 0.3089], ["O", 0.1335, 0.2494, 0.577], ["Al", 0.0192, 0.5099, 0.7469], ["N", 0.8228, 0.0201, 0.4249], ["Zr", 0.8572, 0.9027, 0.7969], ["O", 0.2987, 0.027, 0.8118], ["O", 0.9798, 0.9127, 0.4842], ["O", 0.9129, 0.1105, 0.5175], ["Zr", 0.0785, 0.0835, 0.5178], ["O", 0.3087, 0.3201, 0.8043], ["Zr", 0.1364, 0.5852, 0.4877], ["Al", 0.5381, 0.6888, 0.7282], ["O", 0.3157, 0.9265, 0.4605], ["N", 0.1885, 0.8004, 0.3702], ["O", 0.0978, 0.2144, 0.7661], ["Zr", 0.7741, 0.5397, 0.3738], ["O", 0.6812, 0.2764, 0.737], ["O", 0.4797, 0.3262, 0.6014], ["N", 0.3023, 0.7517, 0.6683], ["O", 0.114, 0.3569, 0.6827], ["O", 0.4088, 0.0347, 0.7021], ["O", 0.2241, 0.0507, 0.4122], ["O", 0.1603, 0.863, 0.8888], ["O", 0.4208, 0.9539, 0.5896], ["O", 0.6177, 0.4771, 0.8314], ["Al", 0.7472, 0.4696, 0.7096], ["N", 0.9003, 0.3281, 0.5761], ["O", 0.928, 0.5005, 0.4954], ["Zr", 0.3673, 0.6684, 0.6079], ["Zr", 0.9902, 0.2063, 0.3111], ["N", 0.6121, 0.5745, 0.5814], ["O", 0.8222, 0.6511, 0.4447], ["O", 0.3557, 0.3418, 0.5184], ["N", 0.9408, 0.5545, 0.3533], ["Al", 0.3561, 0.2088, 0.5587], ["Al", 0.8571, 0.3391, 0.5092], ["Al", 0.3797, 0.6712, 0.3116], ["Al", 0.8859, 0.8465, 0.5559], ["Zr", 0.0888, 0.9789, 0.6615], ["Al", 0.8085, 0.767, 0.6873], ["N", 0.9596, 0.854, 0.7205], ["N", 0.9397, 0.3417, 0.7612], ["Al", 0.6088, 0.4292, 0.5593], ["Zr", 0.3948, 0.8437, 0.5186], ["O", 0.4672, 0.474, 0.2768], ["O", 0.3247, 0.7079, 0.4581], ["O", 0.6932, 0.2637, 0.5081], ["N", 0.0329, 0.9839, 0.8312], ["Zr", 0.688, 0.9504, 0.3659], ["Zr", 0.378, 0.9161, 0.3822], ["Zr", 0.7653, 0.2457, 0.7973], ["Al", 0.9148, 0.6374, 0.4963], ["Zr", 0.7984, 0.5351, 0.8405], ["N", 0.8289, 0.7402, 0.8337], ["O", 0.7024, 0.7736, 0.7318], ["O", 0.6057, 0.835, 0.4371], ["Zr", 0.4804, 0.4841, 0.6452], ["O", 0.5872, 0.4056, 0.4917], ["O", 0.2788, 0.299, 0.3633], ["Al", 0.2206, 0.8654, 0.8233], ["O", 0.3137, 0.8211, 0.7913], ["Zr", 0.2364, 0.3997, 0.7461], ["Al", 0.8926, 0.4609, 0.6057], ["Al", 0.9982, 0.8203, 0.859], ["O", 0.2421, 0.0949, 0.5117], ["O", 0.3714, 0.0383, 0.3299], ["O", 0.1552, 0.4472, 0.5125], ["Al", 0.618, 0.2985, 0.4564], ["O", 0.8171, 0.1735, 0.6659], ["Zr", 0.9174, 0.9036, 0.3143], ["N", 0.3174, 0.3329, 0.6843], ["O", 0.2497, 0.6953, 0.5567], ["O", 0.8706, 0.2698, 0.3212], ["O", 0.3293, 0.4892, 0.5944], ["O", 0.8009, 0.6191, 0.6739], ["O", 0.9618, 0.8594, 0.3846], ["H", 0.4928, 0.4249, 0.256], ["H", 0.8281, 0.7475, 0.2386], ["H", 0.0662, 0.807, 0.2922], ["H", 0.14, 0.4217, 0.2665], ["H", 0.7484, 0.717, 0.854], ["H", 0.7518, 0.3249, 0.8965], ["H", 0.9956, 0.653, 0.9159], ["H", 0.207, 0.9344, 0.9117]]}, "definitions": "The barrier for holes is the channel's valence edge less the insulator's, and that for electrons is the insulator's conduction edge less the channel's. By our own rule, the glass's valence edge passes over one filled level for every 20 anions, which in oxides usually puts it 0.2 to 0.7 eV under the highest, and with nitrogen can put it further. Its conduction edge passes over up to as many empty levels that are spread over fewer than ten atoms.", "run_times": ["r²SCAN and HSE06 on the channel in our DFT code, 2 runs (3 to 12 atoms): 17 to 235 s each on 16 vCPUs (AMD EPYC, Intel Xeon).", "melt, quench and vibrations of the glass with PET-MAD, 6 runs (114 atoms): 2,313 to 2,635 s each on 4 vCPUs (AMD EPYC).", "r²SCAN relaxation of the glass in our DFT code, 6 runs (114 atoms): 119 to 658 s each on 16 vCPUs (AMD EPYC).", "levels of the glass in our DFT code, once with HSE06 and twice with dielectric-dependent PBE0, 6 runs (114 atoms): 182 to 425 s each on 16 vCPUs (AMD EPYC, Intel Xeon).", "melt and quench of the film with PET-MAD, 16 runs (167 atoms): 1,622 to 3,018 s each on 4 vCPUs (AMD EPYC, Intel Xeon).", "relaxation of the sheet on the film with PET-MAD and D3, 16 runs (203 atoms): 505 to 821 s each on 4 vCPUs (AMD EPYC).", "r²SCAN+rVV10 relaxation of the stack in our DFT code, 16 runs (203 atoms): 122 to 221 s each on 16 vCPUs (AMD EPYC, Intel Xeon)."]}